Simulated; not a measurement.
{"formula": "Mg2NbN3", "space_group": "C2/c", "property": "point defect", "of": {"defect": "C on N's site", "site": ["N", "8f", 0.1563, 0.4303, 0.0736]}, "method": {"name": "r²SCAN supercell at one k-point, searched from several starting structures in PBEsol, corrected for its size, and set against HSE06's band edges", "program": "VASP 6.6.1, with our DFT code for the band edges and the permittivity, and pydefect 0.10.1 for the correction", "known_error": "Twenty-four acceptors' levels were 0.26 eV from measured ones on average, and mostly too deep; formation energies were 0.5 eV off for Schottky and Frenkel pairs, nearly all in halides, and a like calculation of neutral oxygen vacancies was 0.8 eV off."}, "notes": ["Charges from +1 to −1 were calculated, in a supercell of 72 atoms whose images lie 9.5 Å apart. There, at one mean-value k-point, away from Γ, VASP relaxed eleven defect structures with PBEsol, and then, with r²SCAN, the best at each charge that the defect held. A relaxation stops, often at its first step in the second functional, once it is predicted to gain under 4 meV more in the first or 8 meV in the second, and that gain is counted. One that runs out of steps may have up to 50 meV left. The size correction (after Kumagai and Oba) uses a static permittivity of 11 to 76 by axis. Of two sites it is on the one that is lowest at a charge of −1, by 0.47 eV in PBEsol. Its other charges were started only there, and on another site its levels may differ.", "N₂ is taken as no richer than at 1000 K and 1 bar, and all else is at 0 K.", "The remaining notes are on the crystal's structure and ground state.", "The gap in r²SCAN is typically 20 to 30% too narrow, by our tests."], "caution": "Some of these results are doubtful; see the notes after them.", "structure": {"cell": {"a": 9.485, "b": 6.153, "c": 5.7, "beta": 117.83}, "sites": [["Mg", "8f", 0.1649, 0.0806, 0.0772], ["Nb", "4e", 0, 0.4106, 0.25], ["N", "4e", 0, 0.0995, 0.25], ["N", "8f", 0.1563, 0.4303, 0.0736]], "relaxed_in": "r²SCAN", "starting_structure": "a calculated one from the Materials Project"}, "values": {"host_band_gap_eV": 2.31, "stable_charges": [0, -1], "further_charges_may_be_stable": true, "transition_levels": [{"charges": "0/-1", "above_valence_band_eV": 0.58, "below_conduction_band_eV": 1.72}], "formation_energy_with_fermi_level_at_valence_band_top_eV": {"0": 2.3, "-1": 2.88}, "formation_energy_with_fermi_level_in_mid_gap_eV": 1.73, "growth_for_these_energies": {"favours_the_defect": "most", "chemical_potentials_from_elements_at_0_K_eV": {"C": 0.0, "N": -1.86}, "in_equilibrium_with": ["elemental C", "solid Mg₃N₂ from the Materials Project", "solid Nb₆C₅ from the Materials Project"]}, "unpaired_electrons": {"0": 1, "-1": 0}}, "ground_state": {"method": "r²SCAN", "program": "our DFT code", "energy_above_hull_meV_per_atom": 0, "magnetic_order": "none"}, "notes_on_the_results": {"notes": ["Aligned by the mean electrostatic potential, HSE06's valence-band top lies 0.48 eV below r²SCAN's, and its conduction-band bottom 0.25 eV above r²SCAN's, whose gap is 1.58 eV with the supercell's settings. Unless it is said below, a deep level stays put while those edges move, so its depth changes by that edge's shift.", "It isn't clear whether one of its orbitals shifts with a band edge from r²SCAN to HSE06, which leaves its donor level (between 2.00 and 2.31 eV below the conduction-band bottom) unsettled.", "At a charge of −1, it has 2 Nb at 2.01 to 2.07 Å and 3 Mg at 2.18 to 2.22 Å, where N had 2 Nb at 2.00 to 2.15 Å and 3 Mg at 2.13 to 2.23 Å. At a charge of 0, with one unpaired electron and 37% of the atoms' spin on one C, it has 2 Nb at 2.08 to 2.12 Å and 3 Mg at 2.20 to 2.26 Å, where N had 2 Nb at 2.00 to 2.15 Å and 3 Mg at 2.13 to 2.23 Å.", "The following capture's numbers are only for information, and aren't settled, since its level may in truth be shallow. At a charge of 0 the defect can capture an electron from the conduction-band bottom, which frees 1.72 eV. The atoms then move, by 1.1 amu^½ Å in mass-weighted distance, and give 0.53 eV to phonons, so the emission peaks at 1.19 eV. Of that relaxation, 0.23 eV is the correction for the cell's size, mostly for the ions' polarisation beyond it. The motion and its forces are only those within the cell. By the forces that set off that motion, the phonons' mean energy is 65 meV, and so the Huang–Rhys factor is 8.1. That makes the band 0.44 eV wide at half its height in the cold, and 0.47 eV at 300 K. The two states' parabolas cross 0.67 eV up, which is the classical barrier to capture without light. Any error in HSE06's gap passes into these energies.", "These numbers aren't settled, and are only for information. With the Fermi level at the valence-band top, the formation energy came out at 2.46 eV at a charge of +1.", "The depth of the level (0/−1) is nearly all the valence-band top's move to HSE06's and the size correction, so it may in truth be shallow. Only the nearest neighbours are listed, so longer bonds may be left out."]}, "run_times": {"this_property": ["Our DFT code, r²SCAN single point (12 atoms, 60 k-points): 6 s on 4 vCPUs (Intel Xeon 6975P-C).", "Our DFT code, HSE06 single point with band energies (12 atoms, 60 k-points, bands at 5 k-points): 46 s on 16 vCPUs (AMD EPYC).", "Our DFT code, r²SCAN single point with band energies (12 atoms, 5×5×5 k-mesh, bands at 4 k-points): 9 s on 4 vCPUs (AMD EPYC).", "Our DFT code, r²SCAN DFPT Γ-point phonons, permittivity and Born charges with their ground state (12 atoms, 105 k-points, further k-points of its own for the field's response): 44 s on 16 vCPUs (Intel Xeon).", "pydefect, finite-size charge corrections, 19 runs: 2 to 7 s each on 4 vCPUs (AMD EPYC), summing to 70 s.", "Its runs, timed or not, include those on the perfect crystal, and any on an element, but not those behind its hull of competing phases."]}}